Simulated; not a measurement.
{"formula": "PtSiS", "space_group": "Pbca", "property": "refractive index and optical absorption", "method": {"name": "r²SCAN by independent particles, moved to HSE06's gap, without excitons, local fields, phonons or spin–orbit coupling", "program": "dft", "known_error": "In our tests on 54 crystals with direct gaps over 1.2 eV, it missed the refractive index measured below the gap by 3% on average, while Abbe numbers were about a quarter too high, and absorption near the edge was often only half the measured."}, "notes": ["If p, d or f levels of Pt form a band edge, spin–orbit coupling mixes them, which can shrink the spread between polarisations.", "The onsets share the error of HSE06's gap. In our tests on nine compounds of Pd, Pt or Ir without moments, none an oxide, fluoride or chloride, HSE06 missed the measured gap by 0.3 eV on average, either way.", "Coordinates of k are in the reciprocal axes of the conventional cell.", "The remaining notes are on the crystal's structure and ground state.", "The gap in r²SCAN is typically 20 to 30% too narrow, by our tests."], "caution": "Some of these results are doubtful; see the notes after them.", "structure": {"cell": {"a": 5.802, "b": 5.831, "c": 11.79}, "sites": [["Pt", "8c", 0.0131, 0.1977, 0.1216], ["Si", "8c", 0.1112, 0.6821, 0.5686], ["S", "8c", 0.1127, 0.0998, 0.3251]], "relaxed_in": "r²SCAN", "starting_structure": "a guess, made by putting other elements into another crystal's structure, and relaxing or resizing it with learned potentials"}, "values": {"refractive_index_at_long_wavelengths": 3.58, "electronic_permittivity": 12.8, "refractive_index_at_589_nm": 4.41, "refractive_index_at_589_nm_by_polarisation": {"along a": 4.42, "along b": 4.41, "along c": 4.41}, "birefringence_at_long_wavelengths": 0.083, "birefringence_at_589_nm": 0.017, "abbe_number": null, "onset_of_direct_absorption_at_1_per_μm_eV": 2.07, "onset_above_band_gap_eV": 0.27, "onset_of_direct_absorption_at_10_per_μm_eV": 2.32, "direct_absorption_at_589_nm_per_μm": 1.7, "efficiency_of_an_ideal_solar_cell_0.5_μm_thick_by_direct_absorption_percent": 18.2}, "ground_state": {"method": "r²SCAN", "program": "dft", "energy_above_hull_meV_per_atom": 5, "magnetic_order": "none"}, "notes_on_the_results": {"notes": ["Every transition is moved up by 0.38 eV, which makes the least direct gap 2.02 eV, as in HSE06. The band gap in HSE06 is 1.80 eV, and without phonons nothing is absorbed between the two.", "The transition across r²SCAN's least direct gap, at a point near k = (0.38, 0.35, 0), is allowed: its Kane energy 2|p|²/m is 1.25 eV, as a mean over polarisations (0.26 along a, 3.5 along b and 0.00 along c).", "Some polarisation reaches 1 per μm at 2.03 eV, and at 2.17 eV all of them do, a spread of 0.14 eV. By axis, it is first reached at 2.14 eV along a, 2.03 eV along b and 2.17 eV along c.", "Up to 9 eV, the mean ε₂, smoothed by 0.1 eV, has a peak of 21 at 4.0 eV.", "Light of 589 nm lies above the direct gap, so the index there is the real part of a complex one, which we haven't tested and which can change fast with the wavelength. The mean index rises by 0.5897 from 656 to 486 nm, for an Abbe number of 5.8, which doesn't count, since the crystal absorbs at or near those wavelengths.", "Sunlight (AM1.5G) offers 19.6 mA/cm² above the band gap of 1.80 eV, of which a film 500 nm thick on a mirror, with no reflection at its front, absorbs 13.3 by direct transitions. With only the radiative loss of a perfect absorber with that gap, a film's efficiency would be 18.2%.", "Spin–orbit coupling, which is left out, widens the band gap by 0.05 eV, but hardly changes the least direct one.", "The remaining notes are on the crystal's structure and ground state.", "The crystal lies 5 meV per atom above another structure of this formula, one built by analogy with a form of PtGeS, in space group Pca2_1."]}, "run_times": {"this_property": ["HSE06 single point with band energies (24 atoms, 75 k-points, bands at 11 k-points): 72 s on 32 vCPUs (Intel Xeon).", "r²SCAN single point with independent-particle optics (24 atoms, 48 k-points, 24-point k-mesh for the optics, 233 bands, k·p interpolation between the k-points): 3.5 min on 4 vCPUs (Intel Xeon).", "r²SCAN single point with independent-particle optics (24 atoms, 48 k-points, 1 k-point for the optics, 76 empty bands): 51 s on 4 vCPUs (Intel Xeon).", "Together these used 56 vCPU-minutes."]}}